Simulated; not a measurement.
{"formula": "ZnMnO3", "space_group": "Pnma", "property": "effective masses", "method": {"name": "r²SCAN+U without spin–orbit coupling or phonons, as the bare bands' conductivity masses, averaged over each edge's carriers at 300 K", "program": "The DFT code and BoltzTraP2 26.3.1", "known_error": "We have no test on magnets, whose masses depend strongly on the functional and the U."}, "notes": ["A carrier's mass is the harmonic mean over directions.", "The distance to the next band is the least at one k-point, among the states within 0.1 eV of the edge.", "The moments are held in their order, which a real crystal may have lost at 300 K. Another order, even of nearly the same energy, can halve or double a heavy mass.", "These masses can depend strongly on the U, and with the same U two codes differed by a quarter in one of our tests. Real carriers in such a crystal may hop as small polarons, which are left out.", "Coordinates of k are in the reciprocal axes of the conventional cell.", "The remaining notes are on the crystal's structure and ground state.", "In our tests on oxides, the gap in r²SCAN with a U missed measured ones by 0.5 eV on average, and was about as often too wide as too narrow.", "r²SCAN+U can choose the wrong magnetic order, or give one to a crystal that really has none."], "caution": "Some of these results are doubtful; see the notes after them.", "values": {"electron_mass_mₑ": 0.97, "electron_masses_by_direction_mₑ": {"along b": 0.58, "along c": 1.2, "along a": 1.9}, "electron_density_of_states_mass_mₑ": 1.1, "effective_density_of_conduction_states_at_300_K_per_cm3": 2.9e+19, "conduction_bottom_at": "zone-boundary point k = (0.5, 0, 0.5)", "distance_to_the_next_conduction_band_of_its_spin_eV": 0.76, "hole_mass_mₑ": 2.7, "hole_masses_by_direction_mₑ": {"along a": 2.3, "along b": 2.7, "along c": 3.1}, "hole_density_of_states_mass_mₑ": 4.1, "effective_density_of_valence_states_at_300_K_per_cm3": 2.1e+20, "valence_top_at": "near k = (0.25, 0, 0.48)", "distance_to_the_next_valence_band_of_its_spin_eV": 0.04}, "structure": {"cell": {"a": 5.081, "b": 7.271, "c": 4.986}, "sites": [["Zn", "4c", 0.0453, 0.25, 0.4936], ["Mn", "4a", 0, 0, 0], ["O", "4c", 0.4402, 0.25, 0.6175], ["O", "8d", 0.1884, 0.562, 0.684]], "relaxed_in": "r²SCAN+U (U = 1.7 eV on Mn)", "starting_structure": "a calculated one from the Materials Project"}, "ground_state": {"method": "r²SCAN+U", "program": "dft", "energy_above_hull_meV_per_atom": 95, "magnetic_order": "antiferromagnetic"}, "notes_on_the_results": {"notes": ["The gap of these bands, 1.14 eV, is well under HSE06's, 2.15, but HSE06 can overstate the gaps of such compounds, so either may be the nearer.", "The remaining notes are on the crystal's structure and ground state.", "Another structure of this formula, one from the Materials Project in space group R-3, lies 88 meV per atom below the crystal."]}, "run_times": {"this_property": ["r²SCAN+U single point with band energies, 6 runs (20 atoms, 216 k-points, spin-polarised): from 22 s (bands at 1 k-point) to 71 s (bands at 280 k-points) on 16 vCPUs (Intel Xeon), summing to 4.5 min.", "BoltzTraP2, band interpolation and Boltzmann transport (20 atoms, 18 bands, 591 irreducible k-points): 11 s on 4 vCPUs (Intel Xeon).", "Together these used 72 vCPU-minutes."]}}